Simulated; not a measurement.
{"formula": "RbCuMgF6", "space_group": "Imma", "property": "band gap", "method": {"name": "HSE06, without phonons or spin–orbit coupling", "program": "dft", "known_error": "In our tests on 44 magnetic insulators of 3d metals, HSE06 missed the measured gap, mostly an edge of absorption, by 0.7 eV on average, and was usually too wide."}, "notes": ["Excitations within a partly filled d shell can absorb light far below this gap.", "Coordinates of k are in the reciprocal axes of the conventional cell.", "The remaining notes are on the crystal's structure and ground state.", "r²SCAN can choose the wrong magnetic order, or give one to a crystal that really has none."], "structure": {"cell": {"a": 7.114, "b": 7.166, "c": 10.128}, "sites": [["Rb", "4e", 0, 0.25, 0.6131], ["Cu", "4a", 0, 0, 0], ["Mg", "4c", 0.25, 0.25, 0.25], ["F", "4e", 0, 0.25, 0.3247], ["F", "4e", 0, 0.25, 0.94], ["F", "16j", 0.1897, 0.0454, 0.1237]], "relaxed_in": "r²SCAN", "starting_structure": "a calculated one from the Alexandria database"}, "values": {"band_gap_eV": 3.66, "gap_type": "indirect, but nearly direct", "valence_top_at": "zone-boundary point k = (0.5, 0.5, 0)", "conduction_bottom_at": "zone-boundary point k = (0, 0.5, 0.5)", "least_direct_gap_eV": 3.68, "least_direct_gap_at": "zone-boundary point k = (0.5, 0.5, 0)"}, "ground_state": {"method": "r²SCAN", "program": "dft", "energy_above_hull_meV_per_atom": 0, "band_gap_eV": 1.74, "magnetic_order": "antiferromagnetic"}, "run_times": {"this_property": ["HSE06 single point with band energies (18 atoms, 3×3×3 k-mesh, bands at 5 k-points, spin-polarised): 43 s on 16 vCPUs (Intel Xeon)."]}}